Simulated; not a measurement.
{"formula": "PuZrN2Te", "space_group": "P2_1/m", "property": "orbital make-up of the electronic states", "method": {"name": "r²SCAN, with Löwdin's projections of the states", "program": "our DFT code", "known_error": "In our tests on 61 crystals, our DFT code and VASP agreed within 0.05 eV on a centre and 1 point on a share nine times in ten, but another choice of orbitals often changes a share by 10 to 60% of itself, and typically moves a centre by 0.1 eV, or by 0.3 for an early metal's d and 0.7 for a metal's p."}, "notes": ["Our DFT code projects the states on free atoms' orbitals, made orthogonal by Löwdin's method, and our own script averages over energy, so counts and shares are approximate.", "A shell's centre is the mean energy of the middle 80% of its filled states, over all its element's atoms, and its marks are the means around their 10% and 90% points. Its count includes its share of the bonds, so a formally empty shell has one too.", "What a shell has below the lowest energy that is counted, as in the 2s bands of N, O and F, is left out, so its count can be short.", "Energies are from the Fermi level, and states are counted down to −12 eV, or −17 for Te 5s. A shell may have gaps between its marks, so its centre is a mean and needn't be a level. Weight in a distant band can pull a mark far out, and the centre too.", "In reality the 5f states of Pu are much changed by spin–orbit coupling and by correlation, which are left out, so their figures are only a rough guide.", "Densities of states are of both spins, and are converged to about 5%, except beside narrow peaks and in dips. Those at the Fermi level are averaged over about 0.1 eV, so beside a steep edge they take in its tail.", "The rest of the states lies in shells that aren't named, such as most elements' outer s, or in no orbital, as between the atoms. Most metals' empty p shells aren't projected on, so their neighbours' counts and shares take in part of that weight.", "The d shell of Pu is wide enough to take in part of the neighbours' states, so its weight in the filled states and at the Fermi level can be too high.", "These states are calculated without spin–orbit coupling, which would split Te 5p.", "The remaining notes are on the crystal's structure and ground state.", "A partly filled 5f shell has several states in r²SCAN, and a calculation can end in one that is up to 0.1 eV per atom above the lowest, with another gap and another ranking of the magnetic orders. In our tests, r²SCAN's volumes for metals with moments on plutonium ran from 6% too small to 10% too large.", "The ground state's moments on plutonium are the spins alone, without the orbital moments that spin–orbit coupling brings. The real moments on plutonium, and their order, may be quite different, and in many such metals they vanish.", "DFT can miss strong correlation in the 5f bands of plutonium, so the real states at the Fermi level may be quite different.", "r²SCAN can give a metal moments that are too large, or that the real one lacks, and can choose the wrong order."], "caution": "The crystal's structure or ground state is in some doubt; see the notes after the results.", "structure": {"cell": {"a": 6.728, "b": 4.02, "c": 7.614, "beta": 108.07}, "sites": [["Pu", "2e", 0.1747, 0.25, 0.425], ["Zr", "2e", 0.1388, 0.25, 0.9104], ["N", "2e", 0.9755, 0.25, 0.6203], ["N", "2e", 0.9918, 0.25, 0.118], ["Te", "2e", 0.5448, 0.25, 0.2364]], "relaxed_in": "r²SCAN", "starting_structure": "a calculated one from the Alexandria database"}, "values": {"filled_shells": {"Pu 6d": {"electrons_per_atom": 1.8, "centre_eV": -3.82, "lower_mark_eV": -8.0, "upper_mark_eV": -1.7}, "Pu 5f": {"electrons_per_atom": 5.0, "centre_eV": -1.7, "lower_mark_eV": -3.4, "upper_mark_eV": -0.7}, "Zr 4d": {"electrons_per_atom": 2.2, "centre_eV": -3.74, "lower_mark_eV": -5.2, "upper_mark_eV": -1.8}, "N 2p": {"electrons_per_atom": 3.9, "centre_eV": -3.51, "lower_mark_eV": -4.9, "upper_mark_eV": -1.5}, "Te 5s": {"electrons_per_atom": 1.7, "centre_eV": -10.98, "lower_mark_eV": -11.4, "upper_mark_eV": -9.6}, "Te 5p": {"electrons_per_atom": 4.5, "centre_eV": -2.46, "lower_mark_eV": -4.3, "upper_mark_eV": -1.0}}, "states_at_the_fermi_level_per_eV_per_atom": 0.098, "mean_states_per_eV_per_atom_in_ranges_from_the_fermi_level": {"−1.5 to 0 eV": 0.58, "−0.3 to 0 eV": 0.075, "0 to 0.3 eV": 0.55, "0 to 1.5 eV": 0.54}, "shares_at_the_fermi_level_percent": {"Pu 5f": 79, "Te 5p": 11, "N 2p": 3, "Zr 4d": 3, "Pu 6d": 3, "the rest": 1}, "states_at_the_fermi_level_per_eV_per_atom_of_its_element": {"Pu 6d": 0.013, "Pu 5f": 0.39, "Zr 4d": 0.015, "N 2p": 0.008, "Te 5s": 0.001, "Te 5p": 0.054}}, "ground_state": {"method": "r²SCAN", "program": "our DFT code", "energy_above_hull_meV_per_atom": 14, "magnetic_order": "ferromagnetic"}, "notes_on_the_results": {"notes": ["Within 1.5 eV of the Fermi level the density of states, per eV and atom and averaged over about 0.1 eV, is highest (1.30) at −1.40 eV. It stays above half of that from −2.88 to −0.98 eV, which reaches beyond those 1.5 eV. Within 1.5 eV of the Fermi level it is lowest (0.069) at −0.10 eV.", "The remaining notes are on the crystal's structure and ground state.", "The ground state's bands, in r²SCAN, touch or overlap only slightly, and that functional can close a real gap.", "Spin–orbit coupling takes the ground state's density of states at the Fermi level from 0.10 to 0.14 per eV per atom."]}, "run_times": {"this_property": ["Our DFT code, r²SCAN single point with density of states (10 atoms, 270 k-points, 1,584-point k-mesh for the density of states, spin-polarised): 2.0 min on 16 vCPUs (AMD EPYC)."]}}